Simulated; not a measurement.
{"series": "A molecule breaks one of a surface atom's bonds (the etchant: HF; the proton's relay: none; the surface: diamond(100)-(2×1), with one F on each dimer atom; the site: 1; the atom's end groups: F; the atom's bonds to the solid: 3; the kind of bond: one to the solid)", "what_changes": "the bond", "about": "These values are gathered from the members' own records, and the series may have further members that aren't given here. A pair of members is compared in the methods that have both. The methods disagree on it if two put it in opposite orders, each by more than any stated margin, and it's otherwise too close to tell if one is within that margin. Signs are counted likewise. A percentage is null where the mean size is within the margin. Agreement between methods doesn't show that they're right.", "quantities": [{"quantity": "the barrier from the lowest earlier minimum on the surface to the saddle, in eV", "methods_and_checks": ["Plane-wave PAW DFT on slabs in VASP 6.6.1, with no zero-point terms. A learned potential proposed the structures, r²SCAN+rVV10 converged them, and any other method is a single point on those. Where 17 saddles from the same search were set against experiments, mostly for small molecules on silicon and metals, r²SCAN+rVV10's energy from the gas was off by 0.38 eV on average (70% of their mean size), and too low in 16. Against seven measured activation energies of eliminations from silanes, halodisilanes and germanes in the gas, r²SCAN+rVV10 with zero-point terms was off by 0.18 eV on average (8%), and missed our mark on the changes between like reactions (0.28 eV off, or about 100% of their mean size). On those molecules ωB97M-V (7%) and CCSD(T) (5%) met our marks. The highest step of one atom's removal didn't predict the measured activation energies of eight whole etches of Si and SiO₂, and missed our mark. Three of those, all by halogens or their atoms, had a stage for which no path to a stable product was found, and the other five were off by 0.8 eV on average (about 80%). These checks, and any counts of repeated searches, are from calculations in our DFT code, another code. The quickest 26 of 28 steps that were searched afresh in both codes had the same sort of outcome, though in one a search found only a part of the path. Their r²SCAN+rVV10 barriers and other energies differed by a mean 0.018 eV (under 2%), and by at most 0.05 eV but for two reaction energies (0.13 and 0.28 eV), whose searches probably found different products. The other 2 weren't compared. RPBE has no dispersion term, so can put a state that dispersion binds, as it does a large adsorbed molecule, far too high. The methods' agreement is therefore also counted without it. A value “on a cluster” is a hybrid's on the slab, corrected to the named method on a cluster that is cut from it, and so isn't independent of that hybrid's."], "members": [{"member": "to *C (a back bond)", "r²SCAN+rVV10": 6.81, "CCSD(T) on a cluster": 7.56, "HSE06-D3(BJ)": 7.29, "rev-vdW-DF2": 6.78, "RPBE": 7.52, "ωB97M-V on a cluster": 7.44}, {"member": "to *CF (a dimer bond)", "r²SCAN+rVV10": 6.02, "CCSD(T) on a cluster": 6.88, "HSE06-D3(BJ)": 6.6, "rev-vdW-DF2": 6.03, "RPBE": 6.78, "ωB97M-V on a cluster": 6.74}], "agreement": {"margin": 0.03, "all methods but CCSD(T) on a cluster and RPBE and ωB97M-V on a cluster": {"on_each_member's_sign": {"agree": 2, "disagree": 0}, "on_each_pair's_order": {"agree": 1, "disagree": 0}}, "all methods": {"on_each_member's_sign": {"agree": 2, "disagree": 0}, "on_each_pair's_order": {"agree": 1, "disagree": 0}}, "HSE06-D3(BJ) against r²SCAN+rVV10": {"on_each_member's_sign": {"agree": 2, "disagree": 0}, "on_each_pair's_order": {"agree": 1, "disagree": 0}, "mean_difference": 0.53, "mean_absolute_difference_as_percent_of_the_mean_size": 8.3, "mean_absolute_difference_in_changes_between_members_as_percent_of_their_mean_size": 12.7}, "rev-vdW-DF2 against r²SCAN+rVV10": {"on_each_member's_sign": {"agree": 2, "disagree": 0}, "on_each_pair's_order": {"agree": 1, "disagree": 0}, "mean_difference": -0.01, "mean_absolute_difference_as_percent_of_the_mean_size": 0.3, "mean_absolute_difference_in_changes_between_members_as_percent_of_their_mean_size": 5.1}, "CCSD(T) on a cluster against r²SCAN+rVV10": {"on_each_member's_sign": {"agree": 2, "disagree": 0}, "on_each_pair's_order": {"agree": 1, "disagree": 0}, "mean_difference": 0.805, "mean_absolute_difference_as_percent_of_the_mean_size": 12.5, "mean_absolute_difference_in_changes_between_members_as_percent_of_their_mean_size": 13.9}, "RPBE against r²SCAN+rVV10": {"on_each_member's_sign": {"agree": 2, "disagree": 0}, "on_each_pair's_order": {"agree": 1, "disagree": 0}, "mean_difference": 0.735, "mean_absolute_difference_as_percent_of_the_mean_size": 11.5, "mean_absolute_difference_in_changes_between_members_as_percent_of_their_mean_size": 6.3}, "ωB97M-V on a cluster against r²SCAN+rVV10": {"on_each_member's_sign": {"agree": 2, "disagree": 0}, "on_each_pair's_order": {"agree": 1, "disagree": 0}, "mean_difference": 0.675, "mean_absolute_difference_as_percent_of_the_mean_size": 10.5, "mean_absolute_difference_in_changes_between_members_as_percent_of_their_mean_size": 11.4}}}, {"quantity": "the largest rise on the whole way from the reactants to the products, any desorption included, in eV", "methods_and_checks": ["Plane-wave PAW DFT on slabs in VASP 6.6.1, with no zero-point terms. A learned potential proposed the structures, r²SCAN+rVV10 converged them, and any other method is a single point on those. Where 17 saddles from the same search were set against experiments, mostly for small molecules on silicon and metals, r²SCAN+rVV10's energy from the gas was off by 0.38 eV on average (70% of their mean size), and too low in 16. Against seven measured activation energies of eliminations from silanes, halodisilanes and germanes in the gas, r²SCAN+rVV10 with zero-point terms was off by 0.18 eV on average (8%), and missed our mark on the changes between like reactions (0.28 eV off, or about 100% of their mean size). On those molecules ωB97M-V (7%) and CCSD(T) (5%) met our marks. The highest step of one atom's removal didn't predict the measured activation energies of eight whole etches of Si and SiO₂, and missed our mark. Three of those, all by halogens or their atoms, had a stage for which no path to a stable product was found, and the other five were off by 0.8 eV on average (about 80%). These checks, and any counts of repeated searches, are from calculations in our DFT code, another code. The quickest 26 of 28 steps that were searched afresh in both codes had the same sort of outcome, though in one a search found only a part of the path. Their r²SCAN+rVV10 barriers and other energies differed by a mean 0.018 eV (under 2%), and by at most 0.05 eV but for two reaction energies (0.13 and 0.28 eV), whose searches probably found different products. The other 2 weren't compared. RPBE has no dispersion term, so can put a state that dispersion binds, as it does a large adsorbed molecule, far too high. The methods' agreement is therefore also counted without it. A value “on a cluster” is a hybrid's on the slab, corrected to the named method on a cluster that is cut from it, and so isn't independent of that hybrid's."], "members": [{"member": "to *C (a back bond)", "r²SCAN+rVV10": 6.81, "CCSD(T) on a cluster": 7.56, "HSE06-D3(BJ)": 7.29, "rev-vdW-DF2": 6.78, "RPBE": 7.59, "ωB97M-V on a cluster": 7.44}, {"member": "to *CF (a dimer bond)", "r²SCAN+rVV10": 6.02, "CCSD(T) on a cluster": 6.88, "HSE06-D3(BJ)": 6.6, "rev-vdW-DF2": 6.03, "RPBE": 6.82, "ωB97M-V on a cluster": 6.74}], "agreement": {"margin": 0.03, "all methods but CCSD(T) on a cluster and RPBE and ωB97M-V on a cluster": {"on_each_member's_sign": {"agree": 2, "disagree": 0}, "on_each_pair's_order": {"agree": 1, "disagree": 0}}, "all methods": {"on_each_member's_sign": {"agree": 2, "disagree": 0}, "on_each_pair's_order": {"agree": 1, "disagree": 0}}, "HSE06-D3(BJ) against r²SCAN+rVV10": {"on_each_member's_sign": {"agree": 2, "disagree": 0}, "on_each_pair's_order": {"agree": 1, "disagree": 0}, "mean_difference": 0.53, "mean_absolute_difference_as_percent_of_the_mean_size": 8.3, "mean_absolute_difference_in_changes_between_members_as_percent_of_their_mean_size": 12.7}, "rev-vdW-DF2 against r²SCAN+rVV10": {"on_each_member's_sign": {"agree": 2, "disagree": 0}, "on_each_pair's_order": {"agree": 1, "disagree": 0}, "mean_difference": -0.01, "mean_absolute_difference_as_percent_of_the_mean_size": 0.3, "mean_absolute_difference_in_changes_between_members_as_percent_of_their_mean_size": 5.1}, "CCSD(T) on a cluster against r²SCAN+rVV10": {"on_each_member's_sign": {"agree": 2, "disagree": 0}, "on_each_pair's_order": {"agree": 1, "disagree": 0}, "mean_difference": 0.805, "mean_absolute_difference_as_percent_of_the_mean_size": 12.5, "mean_absolute_difference_in_changes_between_members_as_percent_of_their_mean_size": 13.9}, "RPBE against r²SCAN+rVV10": {"on_each_member's_sign": {"agree": 2, "disagree": 0}, "on_each_pair's_order": {"agree": 1, "disagree": 0}, "mean_difference": 0.79, "mean_absolute_difference_as_percent_of_the_mean_size": 12.3, "mean_absolute_difference_in_changes_between_members_as_percent_of_their_mean_size": 2.5}, "ωB97M-V on a cluster against r²SCAN+rVV10": {"on_each_member's_sign": {"agree": 2, "disagree": 0}, "on_each_pair's_order": {"agree": 1, "disagree": 0}, "mean_difference": 0.675, "mean_absolute_difference_as_percent_of_the_mean_size": 10.5, "mean_absolute_difference_in_changes_between_members_as_percent_of_their_mean_size": 11.4}}}, {"quantity": "the saddle's energy from the gas, in eV", "methods_and_checks": ["Plane-wave PAW DFT on slabs in VASP 6.6.1, with no zero-point terms. A learned potential proposed the structures, r²SCAN+rVV10 converged them, and any other method is a single point on those. Where 17 saddles from the same search were set against experiments, mostly for small molecules on silicon and metals, r²SCAN+rVV10's energy from the gas was off by 0.38 eV on average (70% of their mean size), and too low in 16. Against seven measured activation energies of eliminations from silanes, halodisilanes and germanes in the gas, r²SCAN+rVV10 with zero-point terms was off by 0.18 eV on average (8%), and missed our mark on the changes between like reactions (0.28 eV off, or about 100% of their mean size). On those molecules ωB97M-V (7%) and CCSD(T) (5%) met our marks. The highest step of one atom's removal didn't predict the measured activation energies of eight whole etches of Si and SiO₂, and missed our mark. Three of those, all by halogens or their atoms, had a stage for which no path to a stable product was found, and the other five were off by 0.8 eV on average (about 80%). These checks, and any counts of repeated searches, are from calculations in our DFT code, another code. The quickest 26 of 28 steps that were searched afresh in both codes had the same sort of outcome, though in one a search found only a part of the path. Their r²SCAN+rVV10 barriers and other energies differed by a mean 0.018 eV (under 2%), and by at most 0.05 eV but for two reaction energies (0.13 and 0.28 eV), whose searches probably found different products. The other 2 weren't compared. RPBE has no dispersion term, so can put a state that dispersion binds, as it does a large adsorbed molecule, far too high. The methods' agreement is therefore also counted without it. A value “on a cluster” is a hybrid's on the slab, corrected to the named method on a cluster that is cut from it, and so isn't independent of that hybrid's."], "members": [{"member": "to *C (a back bond)", "r²SCAN+rVV10": 6.69, "CCSD(T) on a cluster": 7.5, "HSE06-D3(BJ)": 7.23, "rev-vdW-DF2": 6.71, "RPBE": 7.59, "ωB97M-V on a cluster": 7.38}, {"member": "to *CF (a dimer bond)", "r²SCAN+rVV10": 5.89, "CCSD(T) on a cluster": 6.82, "HSE06-D3(BJ)": 6.53, "rev-vdW-DF2": 5.95, "RPBE": 6.82, "ωB97M-V on a cluster": 6.67}], "agreement": {"margin": 0.03, "all methods but CCSD(T) on a cluster and RPBE and ωB97M-V on a cluster": {"on_each_member's_sign": {"agree": 2, "disagree": 0}, "on_each_pair's_order": {"agree": 1, "disagree": 0}}, "all methods": {"on_each_member's_sign": {"agree": 2, "disagree": 0}, "on_each_pair's_order": {"agree": 1, "disagree": 0}}, "HSE06-D3(BJ) against r²SCAN+rVV10": {"on_each_member's_sign": {"agree": 2, "disagree": 0}, "on_each_pair's_order": {"agree": 1, "disagree": 0}, "mean_difference": 0.59, "mean_absolute_difference_as_percent_of_the_mean_size": 9.4, "mean_absolute_difference_in_changes_between_members_as_percent_of_their_mean_size": 12.5}, "rev-vdW-DF2 against r²SCAN+rVV10": {"on_each_member's_sign": {"agree": 2, "disagree": 0}, "on_each_pair's_order": {"agree": 1, "disagree": 0}, "mean_difference": 0.04, "mean_absolute_difference_as_percent_of_the_mean_size": 0.6, "mean_absolute_difference_in_changes_between_members_as_percent_of_their_mean_size": 5.0}, "CCSD(T) on a cluster against r²SCAN+rVV10": {"on_each_member's_sign": {"agree": 2, "disagree": 0}, "on_each_pair's_order": {"agree": 1, "disagree": 0}, "mean_difference": 0.87, "mean_absolute_difference_as_percent_of_the_mean_size": 13.8, "mean_absolute_difference_in_changes_between_members_as_percent_of_their_mean_size": 15.0}, "RPBE against r²SCAN+rVV10": {"on_each_member's_sign": {"agree": 2, "disagree": 0}, "on_each_pair's_order": {"agree": 1, "disagree": 0}, "mean_difference": 0.915, "mean_absolute_difference_as_percent_of_the_mean_size": 14.5, "mean_absolute_difference_in_changes_between_members_as_percent_of_their_mean_size": 3.8}, "ωB97M-V on a cluster against r²SCAN+rVV10": {"on_each_member's_sign": {"agree": 2, "disagree": 0}, "on_each_pair's_order": {"agree": 1, "disagree": 0}, "mean_difference": 0.735, "mean_absolute_difference_as_percent_of_the_mean_size": 11.7, "mean_absolute_difference_in_changes_between_members_as_percent_of_their_mean_size": 11.3}}}, {"quantity": "the adsorption energy, in eV", "methods_and_checks": ["Plane-wave PAW DFT on slabs in VASP 6.6.1, with no zero-point terms. A learned potential proposed the structures, r²SCAN+rVV10 converged them, and any other method is a single point on those. Where 17 saddles from the same search were set against experiments, mostly for small molecules on silicon and metals, r²SCAN+rVV10's energy from the gas was off by 0.38 eV on average (70% of their mean size), and too low in 16. Against seven measured activation energies of eliminations from silanes, halodisilanes and germanes in the gas, r²SCAN+rVV10 with zero-point terms was off by 0.18 eV on average (8%), and missed our mark on the changes between like reactions (0.28 eV off, or about 100% of their mean size). On those molecules ωB97M-V (7%) and CCSD(T) (5%) met our marks. The highest step of one atom's removal didn't predict the measured activation energies of eight whole etches of Si and SiO₂, and missed our mark. Three of those, all by halogens or their atoms, had a stage for which no path to a stable product was found, and the other five were off by 0.8 eV on average (about 80%). These checks, and any counts of repeated searches, are from calculations in our DFT code, another code. The quickest 26 of 28 steps that were searched afresh in both codes had the same sort of outcome, though in one a search found only a part of the path. Their r²SCAN+rVV10 barriers and other energies differed by a mean 0.018 eV (under 2%), and by at most 0.05 eV but for two reaction energies (0.13 and 0.28 eV), whose searches probably found different products. The other 2 weren't compared. RPBE has no dispersion term, so can put a state that dispersion binds, as it does a large adsorbed molecule, far too high. The methods' agreement is therefore also counted without it. A value “on a cluster” is a hybrid's on the slab, corrected to the named method on a cluster that is cut from it, and so isn't independent of that hybrid's."], "members": [{"member": "to *C (a back bond)", "r²SCAN+rVV10": -0.12, "CCSD(T) on a cluster": -0.05, "HSE06-D3(BJ)": -0.06, "rev-vdW-DF2": -0.07, "RPBE": 0.07, "ωB97M-V on a cluster": -0.06}, {"member": "to *CF (a dimer bond)", "r²SCAN+rVV10": -0.12, "CCSD(T) on a cluster": -0.06, "HSE06-D3(BJ)": -0.07, "rev-vdW-DF2": -0.08, "RPBE": 0.04, "ωB97M-V on a cluster": -0.07}], "agreement": {"margin": 0.03, "all methods but CCSD(T) on a cluster and RPBE and ωB97M-V on a cluster": {"on_each_member's_sign": {"agree": 2, "disagree": 0}, "on_each_pair's_order": {"agree": 0, "disagree": 0, "too_close_to_tell": 1}}, "all methods": {"on_each_member's_sign": {"agree": 0, "disagree": 2}, "on_each_pair's_order": {"agree": 0, "disagree": 0, "too_close_to_tell": 1}}, "HSE06-D3(BJ) against r²SCAN+rVV10": {"on_each_member's_sign": {"agree": 2, "disagree": 0}, "on_each_pair's_order": {"agree": 0, "disagree": 0, "too_close_to_tell": 1}, "mean_difference": 0.055, "mean_absolute_difference_as_percent_of_the_mean_size": 45.8, "mean_absolute_difference_in_changes_between_members_as_percent_of_their_mean_size": null}, "rev-vdW-DF2 against r²SCAN+rVV10": {"on_each_member's_sign": {"agree": 2, "disagree": 0}, "on_each_pair's_order": {"agree": 0, "disagree": 0, "too_close_to_tell": 1}, "mean_difference": 0.045, "mean_absolute_difference_as_percent_of_the_mean_size": 37.5, "mean_absolute_difference_in_changes_between_members_as_percent_of_their_mean_size": null}, "CCSD(T) on a cluster against r²SCAN+rVV10": {"on_each_member's_sign": {"agree": 2, "disagree": 0}, "on_each_pair's_order": {"agree": 0, "disagree": 0, "too_close_to_tell": 1}, "mean_difference": 0.065, "mean_absolute_difference_as_percent_of_the_mean_size": 54.2, "mean_absolute_difference_in_changes_between_members_as_percent_of_their_mean_size": null}, "RPBE against r²SCAN+rVV10": {"on_each_member's_sign": {"agree": 0, "disagree": 2}, "on_each_pair's_order": {"agree": 0, "disagree": 0, "too_close_to_tell": 1}, "mean_difference": 0.175, "mean_absolute_difference_as_percent_of_the_mean_size": 145.8, "mean_absolute_difference_in_changes_between_members_as_percent_of_their_mean_size": null}, "ωB97M-V on a cluster against r²SCAN+rVV10": {"on_each_member's_sign": {"agree": 2, "disagree": 0}, "on_each_pair's_order": {"agree": 0, "disagree": 0, "too_close_to_tell": 1}, "mean_difference": 0.055, "mean_absolute_difference_as_percent_of_the_mean_size": 45.8, "mean_absolute_difference_in_changes_between_members_as_percent_of_their_mean_size": null}}}, {"quantity": "the reaction energy, in eV", "methods_and_checks": ["Plane-wave PAW DFT on slabs in VASP 6.6.1, with no zero-point terms. A learned potential proposed the structures, r²SCAN+rVV10 converged them, and any other method is a single point on those. Where 17 saddles from the same search were set against experiments, mostly for small molecules on silicon and metals, r²SCAN+rVV10's energy from the gas was off by 0.38 eV on average (70% of their mean size), and too low in 16. Against seven measured activation energies of eliminations from silanes, halodisilanes and germanes in the gas, r²SCAN+rVV10 with zero-point terms was off by 0.18 eV on average (8%), and missed our mark on the changes between like reactions (0.28 eV off, or about 100% of their mean size). On those molecules ωB97M-V (7%) and CCSD(T) (5%) met our marks. The highest step of one atom's removal didn't predict the measured activation energies of eight whole etches of Si and SiO₂, and missed our mark. Three of those, all by halogens or their atoms, had a stage for which no path to a stable product was found, and the other five were off by 0.8 eV on average (about 80%). These checks, and any counts of repeated searches, are from calculations in our DFT code, another code. The quickest 26 of 28 steps that were searched afresh in both codes had the same sort of outcome, though in one a search found only a part of the path. Their r²SCAN+rVV10 barriers and other energies differed by a mean 0.018 eV (under 2%), and by at most 0.05 eV but for two reaction energies (0.13 and 0.28 eV), whose searches probably found different products. The other 2 weren't compared. RPBE has no dispersion term, so can put a state that dispersion binds, as it does a large adsorbed molecule, far too high. The methods' agreement is therefore also counted without it. A value “on a cluster” is a hybrid's on the slab, corrected to the named method on a cluster that is cut from it, and so isn't independent of that hybrid's."], "members": [{"member": "to *C (a back bond)", "r²SCAN+rVV10": 4.5, "CCSD(T) on a cluster": 4.95, "HSE06-D3(BJ)": 4.9, "rev-vdW-DF2": 4.68, "RPBE": 5.53, "ωB97M-V on a cluster": 4.9}, {"member": "to *CF (a dimer bond)", "note": "It's to the lowest product found. The path's own is +5.40 eV in r²SCAN+rVV10. ", "r²SCAN+rVV10": 4.77, "HSE06-D3(BJ)": 5.07, "rev-vdW-DF2": 5.03, "RPBE": 6.05}], "agreement": {"margin": 0.03, "all methods but CCSD(T) on a cluster and RPBE and ωB97M-V on a cluster": {"on_each_member's_sign": {"agree": 2, "disagree": 0}, "on_each_pair's_order": {"agree": 1, "disagree": 0}}, "all methods": {"on_each_member's_sign": {"agree": 2, "disagree": 0}, "on_each_pair's_order": {"agree": 1, "disagree": 0}}, "HSE06-D3(BJ) against r²SCAN+rVV10": {"on_each_member's_sign": {"agree": 2, "disagree": 0}, "on_each_pair's_order": {"agree": 1, "disagree": 0}, "mean_difference": 0.35, "mean_absolute_difference_as_percent_of_the_mean_size": 7.6, "mean_absolute_difference_in_changes_between_members_as_percent_of_their_mean_size": 37.0}, "rev-vdW-DF2 against r²SCAN+rVV10": {"on_each_member's_sign": {"agree": 2, "disagree": 0}, "on_each_pair's_order": {"agree": 1, "disagree": 0}, "mean_difference": 0.22, "mean_absolute_difference_as_percent_of_the_mean_size": 4.7, "mean_absolute_difference_in_changes_between_members_as_percent_of_their_mean_size": 29.6}, "RPBE against r²SCAN+rVV10": {"on_each_member's_sign": {"agree": 2, "disagree": 0}, "on_each_pair's_order": {"agree": 1, "disagree": 0}, "mean_difference": 1.16, "mean_absolute_difference_as_percent_of_the_mean_size": 24.9, "mean_absolute_difference_in_changes_between_members_as_percent_of_their_mean_size": 92.6}}}]}